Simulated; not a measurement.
{"formula": "SrAg2F8", "space_group": "I-4", "property": "spin–orbit splittings at the band edges", "method": {"name": "r²SCAN with spin–orbit coupling", "program": "dft", "known_error": "In our tests on 11 semiconductors with no atom heavier than tellurium, r²SCAN's split-off energies were typically 5% under the measured ones (in Carrier and Wei, arXiv:cond-mat/0403409), while its gaps are usually too narrow, and its spin splittings have had only one test against measurement (Sakano et al., arXiv:1205.3005)."}, "notes": ["The bands, and so the gap, were made self-consistent with spin–orbit coupling, with no atom moved.", "Coordinates of k are in the reciprocal axes of the conventional cell.", "The remaining notes are on the crystal's structure and ground state.", "In our tests on oxides and fluorides of Cu or Ag that is beyond divalent, the gap in r²SCAN was typically 45 to 65% narrower than HSE06's, which may itself be too wide."], "caution": "Some of these results are doubtful; see the notes after them.", "structure": {"cell": {"a": 9.477, "c": 7.019}, "sites": [["Ag", "8g", 0.1615, 0.2213, 0.618], ["Sr", "2a", 0, 0, 0], ["Sr", "2c", 0, 0.5, 0.25], ["F", "8g", 0.0217, 0.8359, 0.7089], ["F", "8g", 0.0435, 0.7674, 0.2894], ["F", "8g", 0.0939, 0.4021, 0.5458], ["F", "8g", 0.1557, 0.233, 0.014]], "relaxed_in": "r²SCAN", "starting_structure": "a guess, made by putting other elements into another crystal's structure, and relaxing or resizing it with learned potentials"}, "values": {"r²SCAN_gap_without_the_coupling_eV": 2.21, "r²SCAN_gap_with_the_coupling_eV": 2.16, "valence_top_at": "near k = (0.5, 0.5, 0.17)", "conduction_bottom_at": "zone-boundary point k = (0.5, 0.5, 0)", "valence_spin_splitting_meV": 17, "valence_spin_splitting_coefficient_α_eV_Å": 0.06, "conduction_spin_splitting_meV": 0, "conduction_spin_splitting_coefficient_α_eV_Å": "under 0.05"}, "ground_state": {"method": "r²SCAN", "program": "dft", "energy_above_hull_meV_per_atom": 0, "magnetic_order": "none"}, "notes_on_the_results": {"notes": ["r²SCAN's gap with the coupling, 2.16 eV, is well under HSE06's with spin–orbit coupling, 3.77, which can make the spin splittings many times too large.", "Without the coupling, neither edge is a threefold level that lies clear of the other bands, so no split-off energy is given.", "Spins at the valence edge: the band's two branches lie 17 meV apart. The edge lies 0.149 Å⁻¹ from the zone-boundary point k = (0.5, 0.5, 0), where time reversal makes them meet, and 3.7 meV higher than the band there. Near that point they part by 2αk, with a linear coefficient α of 0.06 eV Å roughly across [1 −3 0] and under 0.05 along it. The spins mix Rashba's pattern with a radial one. Their component along any one axis makes up at most 74% of their squared length, with each direction of k weighted by its splitting squared. The points that are equivalent to it, or nearly, have other axes, and over them all the share is 40%. Rashba's pattern makes up 18% of the spins' squared length, with the same weights.", "Spins at the conduction edge: the band's two branches lie within 1 meV of each other. Near the zone-boundary point k = (0.5, 0.5, 0) they have no splitting that is linear in k, or one with a coefficient under 0.05 eV Å. The fit gives about 0.019, which is too small to be resolved here."]}, "run_times": {"this_property": ["r²SCAN+SOC single point with band energies (22 atoms, 32 k-points, with a search for the band edges over many further k-points): 66 s on 16 vCPUs (AMD EPYC)."]}}